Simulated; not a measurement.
{"title": "Diffusion of Ni through ε-TaN, by Ta vacancies", "series": ["Guests in ε-TaN, on the Ta site", "Ni in conducting nitrides, on a metal's site"], "method": "Plane-wave PAW DFT in our DFT code, in a neutral periodic cell of the ideal crystal, of fixed size, at 0 K, with no zero-point energy or spin–orbit coupling. The learned potential PET-OMat-S 1.0 proposed starting structures, and gives none of the values. r²SCAN relaxed them with quicker settings: a 2×2×2 k-mesh, a smearing of 0.2 eV, coarser grids, larger cores for a host's late metals, and plane waves that fade out around 390 eV. r²SCAN's energies are single points at those structures, on a 5×4×4 mesh (interpolated from a coarser one) with that cutoff at 510 eV and a search for lower electronic and magnetic states, and are extrapolated from a smearing of 0.1 eV to none. PBEsol, RPBE and optB86b-vdW gave single points on the coarse mesh, with spin only where r²SCAN has moments and with those structures stretched to each one's own lattice, and take r²SCAN's correction for the mesh. HSE06 did likewise at r²SCAN's lattice, for r²SCAN's lowest form and highest saddle alone, though a hybrid on so coarse a mesh is unreliable in a conductor. Tantalum has 13 valence electrons.", "search": "The potential found 40 forms and tried 153 paths between them. r²SCAN then made 27 relaxations, screened the saddles that could matter by single points, and made 20 climbing-image elastic bands, from bent starts. No saddle's vibrations were calculated. The search allows one vacancy, within 6.1 Å of the guest, and at most one host atom on a wrong site, so it leaves out clusters of vacancies. This is diffusion through the perfect lattice, while in a real film grain boundaries are often much faster.", "definitions": "The migration barrier is the highest saddle of the lowest path found on which the guest can travel without end, over the defect's lowest form. The pair has to travel as a whole, so the vacancy must also get round the guest, or leave it and come back. A binding energy is positive where the two attract. The activation energies are the highest saddle over the lone guest on its site, with and without the cost of making the vacancy, and hold at low temperature while few guests are paired. But where a vacancy costs less than the binding energy, most guests on these sites are paired in equilibrium, so the one with equilibrium vacancies counts from the pair, and equals the migration barrier. Clusters aren't allowed for. A guest that prefers another sort of site has to pay that difference too. A removed host atom goes to a reservoir at either of two limits. Each is where the host meets that pure element (body-centred cubic Ta; N₂ gas) or, if that comes first, where the other element's vacancies cost nothing. Each method has its own limits, which are named as in r²SCAN. These are outer bounds, which ignore antisites, the host's other compounds and any that the guest would form. A relaxation volume is by how much the defect would swell the crystal at a fixed shape (which the bulk modulus also assumes), and directions are on the conventional cell's three axes.", "known_errors": "Against measurements, the main method's activation energies with equilibrium vacancies, taken at a pure element's chemical potential or midway between the two and not at these records' narrower limits, were 51% off on average (2.25 eV, and at worst 101% too high, for Mo in MoSi₂) for 10 cases in TiC, ZrC, NbC, NiAl, MoSi₂, TiSi₂, CoSi₂ and TiN, and 9 were too high. That misses our mark for the values. The other functionals erred alike. The cell's size and the search's limits explain a part. The rest, which wasn't tested, is probably that real samples are off stoichiometry, and diffuse by clusters of defects or along boundaries. So diffusion in a real film may be many decades faster. The barrier wasn't checked apart from the other terms. In tests, a final mesh 1.6 times as dense moved 9 barriers by 0.01 eV on average (0.4% of their size, and 0.03 eV at most), and 21 vacancies' formation energies by 0.03 eV on average (1.4% of their size, and 0.13 eV at most). Cells of twice the size moved 14 barriers by 0.09 eV on average (3.0% of their size, and 0.39 eV at most), and 12 vacancies' formation energies by 0.07 eV on average (2.3% of their size, and 0.29 eV at most). VASP in our DFT code's place moved 7 barriers by 0.01 eV on average (0.3% of their size, and 0.02 eV at most), and 4 vacancies' formation energies by 0.01 eV on average (0.3% of their size, and 0.02 eV at most). The search can miss a lower path or form. Of 53 routes that a test searched again, twice as hard and with other potentials, 4 ended with a saddle or a resting form over 0.1 eV lower, and 2 with one that much higher, by up to 23% of the barrier. Binding energies are less sure in proportion. The denser mesh moved 7 of them by 0.03 eV on average (9% of their size, and 0.06 eV at most), and the larger cells moved 10 by 0.04 eV (10%, and 0.14 eV at most).", "host": {"name": "ε-TaN", "structure": "the hexagonal ε phase", "space_group": "P-62m (189)", "r²SCAN lattice constants, Å": [5.201, 5.201, 2.909], "r²SCAN bulk modulus, GPa": 324, "supercell": "270 sites, at least 14.55 Å from their images", "formation energy, eV per atom": {"r²SCAN": -1.35, "PBEsol": -1.34, "RPBE": -0.98, "optB86b-vdW": -1.34}, "r²SCAN mean Bader charges, e": {"Ta": 1.72, "N": -1.72}, "r²SCAN chemical potentials, in eV from the pure elements'": {"Ta-rich": {"Ta": 0.0, "N": -2.7}, "N-rich": {"Ta": -2.7, "N": 0.0}}}, "values": {"migration barrier, eV": {"r²SCAN": 3.39, "PBEsol": 3.55, "RPBE": 2.99, "optB86b-vdW": 3.32, "HSE06": 3.61}, "vacancy's formation energy, eV": {"against pure Ta": {"r²SCAN": 2.78, "PBEsol": 2.95, "RPBE": 2.15, "optB86b-vdW": 2.82}, "Ta-rich": {"r²SCAN": 2.78, "PBEsol": 2.95, "RPBE": 2.15, "optB86b-vdW": 2.82}, "N-rich": {"r²SCAN": 0.08, "PBEsol": 0.26, "RPBE": 0.19, "optB86b-vdW": 0.14}}, "activation energy with equilibrium vacancies, eV": {"Ta-rich": {"r²SCAN": 6.42, "PBEsol": 6.34, "RPBE": 5.32, "optB86b-vdW": 6.18}, "N-rich": {"r²SCAN": 3.72, "PBEsol": 3.65, "RPBE": 3.35, "optB86b-vdW": 3.49}}, "binding energy of the lowest pair, eV": {"r²SCAN": -0.25, "PBEsol": 0.16, "RPBE": -0.18, "optB86b-vdW": -0.04}, "activation energy at a fixed concentration of vacancies, eV": {"r²SCAN": 3.64, "PBEsol": 3.39, "RPBE": 3.17, "optB86b-vdW": 3.36}, "the path's highest hop that moves the guest": {"in which": "the guest moves 3.76 Å", "its top over the lowest pair, eV": {"r²SCAN": 0.89, "PBEsol": 0.96, "RPBE": 0.96, "optB86b-vdW": 0.85}}, "directions": "That barrier is for travel along [0 0 1] or any equivalent. A vacancy that goes further than 6.1 Å from the guest wasn't tried, and might open more directions at that barrier.", "migration barrier within the (0 0 1) plane or any equivalent (an upper bound), eV": {"r²SCAN": 3.68, "PBEsol": 4.15, "RPBE": 3.55, "optB86b-vdW": 3.82}, "migration barrier in all three dimensions (an upper bound), eV": {"r²SCAN": 4.03, "PBEsol": 4.15, "RPBE": 3.79, "optB86b-vdW": 3.92}, "agreement": "r²SCAN, PBEsol, RPBE and optB86b-vdW put the migration barrier from 2.99 to 3.55 eV, a spread of 17% of r²SCAN's value."}, "rates": {"about": "Each is log₁₀ of a rate in s⁻¹, as ν exp(−E/kT) with that functional's energy. ν is 3.5 THz, the frequency in a sine-shaped well of the limiting hop's r²SCAN height, length and mass. That leaves out the entropy and the number of equivalent hops, which can add two or more decades, and an error of 0.1 eV is 0.75 decades at 400 °C.", "one pair's passages over the highest saddle": {"100 °C": {"r²SCAN": -33.2, "PBEsol": -35.4, "RPBE": -27.8, "optB86b-vdW": -32.3}, "400 °C": {"r²SCAN": -12.8, "PBEsol": -14.0, "RPBE": -9.8, "optB86b-vdW": -12.3}, "800 °C": {"r²SCAN": -3.4, "PBEsol": -4.1, "RPBE": -1.5, "optB86b-vdW": -3.1}}}, "the lowest form, in r²SCAN": {"form": "The guest is on a site of Ta, 0.43 Å from its centre. Empty site: Ta (3.3 Å from the guest).", "guest's nearest atoms' distances, Å": {"N": [2.04, 2.04, 2.04], "Ta": [2.55]}, "guest's Bader charge, e": 0.42, "guest's Bader volume, Å³": 12.6, "guest's moment, μB": 1.07, "relaxation volume, Å³": -5.6, "atoms around the guest (x y z from it, Å)": "N -0.99 -1.72 -0.46; N -0.99 1.72 -0.46; N 1.99 0.00 -0.46; Ta 0.00 0.00 2.55; Ta -2.58 -1.49 1.00; Ta -2.58 1.49 1.00; Ta 0.00 -2.98 1.00; Ta 2.59 -1.49 1.00; Ta 0.00 2.98 1.00; Ta 2.59 1.49 1.00; N -3.13 0.00 -0.45; N 1.57 -2.72 -0.45; N 1.57 2.72 -0.45; N -1.01 -1.76 2.49; N -1.01 1.76 2.49; N 2.03 0.00 2.49"}, "the highest saddle, in r²SCAN": {"on a hop in which": "an atom of Ta moves 2.64 Å", "that atom's nearest atoms' distances, Å": {"N": [1.89, 1.91, 1.93]}, "guest's nearest atoms' distances, Å": {"N": [1.91, 1.95, 2.01]}, "guest's Bader charge, e": 0.43, "guest's Bader volume, Å³": 12.1, "guest's moment, μB": 0.73, "relaxation volume, Å³": 2.5, "atoms around the guest (x y z from it, Å)": "N 1.90 -0.17 0.00; N -1.32 -1.44 0.00; N -1.22 1.60 0.00; N 1.39 2.59 0.00; Ta -0.21 -0.16 -2.94; Ta -0.21 -0.16 2.95; Ta -0.25 -3.00 0.06; Ta 2.41 1.34 -1.44; Ta 2.41 1.34 1.45; Ta -0.20 2.84 -1.44; Ta -0.20 2.84 1.45; N 1.65 -2.86 0.00; Ta 2.46 -1.66 -1.46; Ta 2.47 -1.66 1.47; N -3.41 -0.09 0.00; N 1.84 -0.15 -2.89; N 1.84 -0.15 2.90; Ta -2.81 1.38 -1.44; Ta -2.81 1.38 1.45"}, "path": {"about": "Energies here are r²SCAN's with the quicker settings, over form A, which is the lowest with the final ones. These hops can be repeated without end, and each round advances the guest by 2.91 Å along [0 0 1] on average.", "forms": {"A": {"energy, eV": 0.0, "form": "The guest is on a site of Ta, 0.43 Å from its centre. Empty site: Ta (3.3 Å from the guest)."}, "B": {"energy, eV": 2.75, "form": "The guest is on a site of Ta, 0.64 Å from its centre. Empty or shared sites: Ta (3.0 Å from the guest), Ta (3.9 Å from the guest). An atom of Ta (2.5 Å from the guest) lies off the sites, 1.98 Å from an atom of N."}, "C": {"energy, eV": 0.09, "form": "The guest is on a site of Ta, 0.32 Å from its centre. Empty site: Ta (3.4 Å from the guest)."}}, "hops": [{"from": "A", "to": "B", "in which": "an atom of Ta moves 1.64 Å", "top, eV": 3.18}, {"from": "B", "to": "C", "in which": "an atom of Ta moves 2.04 Å", "top, eV": 2.98}, {"from": "C", "to": "C", "in which": "an atom of Ta moves 2.64 Å", "top, eV": 3.33}, {"from": "C", "to": "B", "in which": "an atom of Ta moves 2.04 Å", "top, eV": 2.98}, {"from": "B", "to": "A", "in which": "an atom of Ta moves 1.64 Å", "top, eV": 3.18}, {"from": "A", "to": "A", "in which": "the guest moves 3.76 Å", "top, eV": 0.85}]}, "run_times": ["r²SCAN relaxation of the perfect supercell, in our DFT code (270 atoms): 568 s on 16 vCPUs (AMD EPYC).", "r²SCAN single points at the full cutoff, on the fine mesh with a search for lower electronic states, and on the coarse mesh, in our DFT code, 3 runs (269 to 270 atoms): 63 to 91 s each on one H200.", "single points in PBEsol, RPBE, optB86b-vdW, in our DFT code, 2 runs (269 to 270 atoms): 1,193 to 1,600 s each on 8 vCPUs (AMD EPYC, Intel Xeon).", "relaxations of a reference crystal or molecule in each functional, in our DFT code, 8 runs (1 to 6 atoms): 5 to 84 s each on 8 vCPUs (AMD EPYC, Intel Xeon).", "a search for forms and paths with the learned potential PET-OMat-S 1.0, which only proposes structures (269 atoms): 5,595 s on 8 vCPUs (AMD EPYC).", "a stretch of the search for the lowest path, which is many r²SCAN relaxations and elastic bands, in our DFT code, 7 runs (269 atoms): 2,753 to 12,631 s each on 16 vCPUs (AMD EPYC).", "a stretch of the search for the lowest path, which is many r²SCAN relaxations and elastic bands, in our DFT code, 2 runs (269 atoms): 1,982 to 2,768 s each on one H100.", "r²SCAN single points at the full cutoff, on the fine mesh with a search for lower electronic states, and on the coarse mesh, in our DFT code, 9 runs (269 atoms): 62 to 95 s each on one H100.", "single points in PBEsol, RPBE, optB86b-vdW, in our DFT code (269 atoms): 494 s on one H100.", "single points in HSE06, in our DFT code (269 atoms): 857 s on one H100.", "a search for single sites' forms with the learned potential PET-OMat-S 1.0, which only proposes structures, 2 runs (269 to 270 atoms): 472 to 2,452 s each on 4 vCPUs (AMD EPYC, Intel Xeon).", "r²SCAN relaxations of one site, in our DFT code (270 atoms): 3,671 s on 16 vCPUs (Intel Xeon).", "single points in PBEsol, RPBE, optB86b-vdW, in our DFT code (270 atoms): 2,420 s on 16 vCPUs (AMD EPYC).", "r²SCAN relaxations of one site, in our DFT code (269 atoms): 1,953 s on 8 vCPUs (AMD EPYC)."]}